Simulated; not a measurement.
{"formula": "ZrCoPt2", "space_group": "P4/mmm", "property": "magnetic ground state among collinear orders", "method": {"name": "r²SCAN", "program": "dft", "known_error": "On metals of V to Ni other than oxides and halides in our tests, it told rightly whether a magnet has a net moment or is an antiferromagnet in 82 of 96, made strong magnets' net moments 14% too large on average, and gave moments to 13 of 22 that have no magnetic order. Its competing phases and elements may have used any of our builds. Put on one zero, their energies agreed within 0.13 meV per atom in nine of ten, but about one magnetic run in fifty ended in another state."}, "notes": ["The moments are spins alone, and a site's is that within a sphere whose radius is about 0.4 of its atom's shortest bond.", "The values with spin–orbit coupling rest on a further run, with no atom moved and the spins started along c. All the others leave it out.", "r²SCAN puts the magnetic metals Cr, Fe and Co too low in energy beside many of their compounds, so one that has been made can seem unstable, most of all where that element is among its competing phases.", "Plain r²SCAN's moments in the antiferromagnetic metals that we tested were about right where the measured ones are large, but 1 to 2 μB too high where those are about 2 μB or less. Plain r²SCAN also gives moments, small or large, to many metals that have no magnetic order."], "caution": "Some of these results are doubtful; see the notes after them.", "structure": {"cell": {"a": 3.944, "c": 3.947}, "sites": [["Zr", "1a", 0, 0, 0], ["Co", "1c", 0.5, 0.5, 0], ["Pt", "2e", 0, 0.5, 0.5]], "relaxed_in": "r²SCAN", "starting_structure": "a calculated one from the Alexandria database"}, "values": {"magnetic_order": "antiferromagnetic", "kind_of_order_is_decided_in_this_method": true, "net_moment_μB_per_formula_unit": 0.0, "site_moments_μB": {"Zr": [0.06, -0.06], "Co": [1.64, -1.64]}, "with_spin_orbit": {"sizes_of_spin_moments_μB": {"Co": 1.62}}, "without_it_on_the_same_k_points": {"sizes_of_spin_moments_μB": {"Co": 1.63}}, "list_of_orders": [{"order": "the ground state's order (spins opposed in none of the Co–Co pairs at 3.92 Å and all at 3.97 Å)", "energy_meV_per_magnetic_atom": -61}, {"order": "parallel spins", "energy_meV_per_magnetic_atom": 0}, {"order": "spins opposed in half of the Co–Co pairs at 3.92 Å and all at 3.97 Å", "energy_meV_per_magnetic_atom": 20}, {"order": "spins opposed in all of the Co–Co pairs at 3.92 Å and all at 3.97 Å", "energy_meV_per_magnetic_atom": 34}]}, "ground_state": {"method": "r²SCAN", "program": "dft", "energy_above_hull_meV_per_atom": 51}, "notes_on_the_results": {"notes": ["By their coarse meshes of k-points, the list's energies can be several meV off.", "Spins are opposed in 1/3 of the Co–Co pairs at 3.94 Å and in 2/3 at 5.58 Å. The spins form alternating (001) layers, 3.9 Å apart.", "This is the lowest state found from seven collinear starts. The list's distances and energies, per Co, are from rougher runs with fewer k-points, on the structure relaxed from parallel spins. With the two compared states relaxed and with the full k-points, this state lies 62 meV per Co below parallel spins. The list leaves out further states, from +57 up."]}}